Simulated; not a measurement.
{"formula": "Mn3O4F2", "space_group": "P-1", "property": "band gap", "method": {"name": "HSE06, without phonons or spin–orbit coupling", "program": "dft", "known_error": "In our tests on 44 magnetic insulators of 3d metals, HSE06 missed the measured gap, mostly an edge of absorption, by 0.7 eV on average, and was usually too wide."}, "notes": ["Whether the gap is direct is judged in the zone of the magnetic cell, which is twice as large as the crystal's primitive cell and folds its bands.", "The remaining notes are on the crystal's structure and ground state.", "r²SCAN+U can choose the wrong magnetic order, or give one to a crystal that really has none."], "structure": {"cell": {"a": 5.407, "b": 5.437, "c": 6.884, "alpha": 74.39, "beta": 73.78, "gamma": 75.99}, "sites": [["Mn", "1a", 0, 0, 0], ["Mn", "1b", 0, 0, 0.5], ["Mn", "2i", 0.3057, 0.3451, 0.1735], ["Mn", "2i", 0.3101, 0.3591, 0.6673], ["O", "2i", 0.0362, 0.6521, 0.6649], ["O", "2i", 0.0889, 0.125, 0.7008], ["O", "2i", 0.2118, 0.2569, 0.9603], ["O", "2i", 0.4275, 0.4352, 0.3748], ["F", "2i", 0.337, 0.7091, 0.9819], ["F", "2i", 0.4008, 0.9387, 0.3268]], "relaxed_in": "r²SCAN+U (U = 1.7 eV on Mn)", "starting_structure": "a calculated one from the Materials Project"}, "values": {"band_gap_eV": 2.27, "gap_type": "indirect", "least_direct_gap_eV": 2.31, "sizes_of_the_largest_moments_within_atomic_spheres_μB": {"Mn": 3.39}}, "ground_state": {"method": "r²SCAN+U", "program": "dft", "energy_above_hull_meV_per_atom": 34, "band_gap_eV": 0.97, "magnetic_order": "antiferromagnetic"}, "run_times": {"this_property": ["HSE06 single point with band energies (36 atoms, 3×3×3 k-mesh, bands at 8 k-points, spin-polarised): 98 s on 16 vCPUs (AMD EPYC)."]}}